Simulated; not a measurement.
{"defect": "interstitial H", "place": "4.8 Å into the amorphous Al₂O₃ from interface 1, monolayer WSe₂ under amorphous Al₂O₃", "stack": "amorphous Al₂O₃ on monolayer WSe₂", "series": ["interstitial H in a stack of amorphous Al₂O₃ on monolayer WSe₂, by its depth at interface 2, monolayer WSe₂ over amorphous Al₂O₃"], "model": "The clean cell has 220 atoms and is 13.2 × 11.4 Å in the plane. It repeats 6 Å of monolayer WSe₂ and 13 Å of amorphous Al₂O₃, with no vacuum. The periodic stack alternates unstrained monolayer WSe₂ with amorphous Al₂O₃, whose outermost O atoms are 11 Å apart, across van der Waals gaps. The oxide's faces have 2.7 H atoms per nm², in six hydroxyl groups and one water molecule that is bound to Al. The oxide was melted and quenched alone, between flat walls, on the learned potential NEP89, and then annealed on the learned potential PET-MAD, while a restraint kept the film from polarising along the normal. This one was chosen from 8 that r²SCAN+rVV10 relaxed, by their energies, gaps, built-in fields and odd coordinations. r²SCAN+rVV10 aged it by keeping whichever of 126 local disturbances lowered it, and relaxed its atoms and its period. It is one model of many possible local structures.", "method": "Plane-wave PAW DFT in our DFT code, with waves that fade out about a cutoff of 510 eV and end at 561, the one k-point (¼, ¼, ¼) and 0.01 eV of Gaussian smearing. The meta-GGA r²SCAN and the screened hybrid HSE06 each relaxed all the atoms, at a fixed lattice. In this stack r²SCAN has rVV10 and HSE06 has D3(BJ), and the others have no dispersion. In the model that corrects for periodic images, the sheet has its bulk crystal's permittivities over one layer's spacing, and a further 0.6 Å of vacuum, with smoothed edges, parts it from the insulator on each side. That width was fitted to the far atoms' potentials in 58 charged states of such stacks with glasses, and in five with h-BN. The learned potential PET-MAD, which knows no charge, relaxed 70 starts near this site and proposed 32 forms. Rough neutral single points, and then the relaxed states' orbitals, suggested which charges could be stable with the Fermi level between about -1.6 and 3.1 eV on HSE06's scale below. No charge past ±4 was tried, nor past ±2 in a cell that differs from the clean one only by an O atom or an added H. r²SCAN relaxed the likeliest forms, and some that were built by rule, with the charge +1, 0 or −1. In each charge that it held, it also relaxed any new form among the lowest two that another learned potential found from those forms and 32 or more distortions. That search had two rounds, whose starts and forms are counted together, repeats included. The second had more and other distortions, and handed up to twice as many forms to r²SCAN. HSE06 relaxed the lowest of them and further starts, with the charge +1 or −1. Each charge's lowest state was then solved again, in every functional, with a free spin and a search for lower electronic states. A charge counts only if it stays at the defect. Its periodic images are removed by this study's own solution of Komsa and Pasquarello's model, with a Gaussian charge and a fitted dipole between layers of calculated permittivity, lined up at the far atoms. As a check, HSE06 relaxed each state again in a cell of twice the area, without that search. A layer's band edges are calculated apart, in the same functional on a k-mesh, and lined up by the potential at its inner atoms. They are the bulk material's, and lack a thin layer's confinement, though a monolayer's are those of the lone sheet. A crystal's have r²SCAN's shift from spin–orbit coupling, which nothing else has, and a glass's lie in the tails of its bands. No energy has vibrations or temperature.", "known_errors": "Against 10 measured levels of dangling bonds at Si and SiC under SiO₂, HSE06 was 0.58 eV off on average (28% of the gap). That failed our check, as it did no better between like cases than predicting no change. On Si its +1/0 levels were on average 0.31 eV too low (28%), and its 0/−1 levels 0.13 eV too high (12%). On SiC those of a C adatom over a second-layer C, which may not be the measured centre, were 2.01 eV too high (62%). Against 46 measured levels of main-group defects in bulk crystals, placed in the middle of such stacks' channels, HSE06 gave a value for 43, and was 0.13 eV off on average (7% of the gap). That missed our marks, but beat predicting no change between like cases. Against 24 measured levels of transition metals placed likewise, HSE06 was 0.18 eV off on average (13% of the gap). That passed our check. Against 9 measured levels in insulators, which are less surely assigned, HSE06 gave a value for 7, and was 0.54 eV off on average (8% of the insulator's calculated gap), mostly too low. That missed our marks, but beat predicting no change between like cases. Against 36 measured valence offsets at insulators, HSE06 was 0.73 eV off on average (36% of their size), mostly too low. That missed our marks, but beat predicting no change between like cases. HSE06's isotropic hyperfine couplings were a median of 22% from 9 measured ones. That missed our marks, but beat predicting no change between like cases. A 4×4 k-mesh moved r²SCAN's formation energies of seven defects by up to 0.03 eV (about 1%) in a stack on Si that is 12 Å wide, and a Si vacancy's by 0.18 eV (about 5%) in one of 11 Å. The search for forms had one round unless the method says two, and it can miss a lower one, above all in a glass. After one round, a harder search put some charge over 0.1 eV lower in r²SCAN in 18 of 70 random defects, by 0.55 eV on average (19% of those formation energies) and up to 1.3. After two, a third round did so in 8 of 50 others, by 0.47 eV on average (23% of those formation energies) and up to 1.0. A state with fewer than two unpaired electrons had our DFT code's light search for lower electronic states, and its standard one lowered none of 180 such states. In 139 defects, VASP's r²SCAN levels on the same structures differed by 0.02 eV on average (0.8% of the first layer's HSE06 gap).", "notes": ["In HSE06 these atoms have left their sites in the clean stack, by up to 1.6 Å: in charge −1, O200. The energies and levels of such a charge include that rearrangement.", "The defect may have further levels in its own layer's wider gap, since a charge whose orbital lies in the bands of monolayer WSe₂ can't be kept on it here.", "In charge −1 it lies 6.2 Å into the amorphous Al₂O₃ from interface 1, monolayer WSe₂ under amorphous Al₂O₃."], "conventions": "Edges, levels and orbitals count from each functional's own valence edge of monolayer WSe₂, where that layer comes nearest to the defect. A formation energy has the Fermi level there, and exchanges atoms with H₂ molecules. Atoms keep their numbers in the clean stack. The near atoms' places count from the defect's centre, with z across the layers. Each is at its periodic image nearest that, so a bond may cross the cell's edge. An IAO charge is an atom's charge in our DFT code's intrinsic atomic orbitals. A distortion leaves out any shift of the whole sheet against the film.", "band_edges_eV": {"HSE06": {"monolayer WSe₂": {"valence": 0.0, "conduction": 1.75}, "amorphous Al₂O₃": {"valence": -2.33, "conduction": 3.11}}, "HISS": {"monolayer WSe₂": {"valence": 0.0, "conduction": 1.82}, "amorphous Al₂O₃": {"valence": -2.92, "conduction": 3.59}}, "TASK": {"monolayer WSe₂": {"valence": 0.0, "conduction": 1.49}, "amorphous Al₂O₃": {"valence": -1.8, "conduction": 4.31}}, "r²SCAN": {"monolayer WSe₂": {"valence": 0.0, "conduction": 1.41}, "amorphous Al₂O₃": {"valence": -1.67, "conduction": 2.63}}}, "lowest held charges as the Fermi level rises through the gap of monolayer WSe₂": {"HSE06": ["+1", "−1"], "HISS": ["+1", "−1"], "TASK": ["+1", "−1"], "r²SCAN": ["+1", "−1"]}, "charge_transition_levels": [{"charges": "+1/−1", "eV": {"HSE06": 1.56, "HISS": 1.7, "TASK": 1.31, "r²SCAN": 1.29}, "against monolayer WSe₂": {"in the gap": ["HSE06", "HISS", "TASK", "r²SCAN"]}, "in_HSE06": {"both_charges_can_be_the_lowest": true, "mass_weighted_distortion_angstrom_root_u": 10.7, "note": "The two charges differ in their bonds, so the distortion and any relaxation energy include that rebonding, which may have a barrier.", "from the edges of monolayer WSe₂, eV": {"over_valence": 1.56, "under_conduction": 0.19}, "from the edges of amorphous Al₂O₃, eV": {"over_valence": 3.88, "under_conduction": 1.55}, "eV in a cell of twice the area": 1.62}}], "charge_states": [{"charge": "+1", "formation_energy_eV": {"HSE06": -0.8, "HISS": -0.82, "r²SCAN": -0.47}, "in_HSE06": {"net_spin_moment_mu_B": 0, "atoms": [{"atom": "H221", "bonds_angstrom": {"O197": 0.972}, "iao_charge": 0.4}], "new_bonds_angstrom": {"O197–H221": 0.97}, "largest_move_of_a_host_atom_angstrom": {"within 5 Å": 0.24, "beyond": 0.13}, "included_correction_for_periodic_images_eV": 0.14, "near_atoms_angstrom": {"H221": [0.0, 0.0, 0.0], "O197": [-0.07, 0.67, 0.7], "O174": [-0.23, -1.8, 0.38], "Al74": [-1.36, 1.84, -0.09], "Al103": [0.14, -1.03, 2.08], "O176": [-1.22, 0.99, -1.72], "Al59": [1.26, 2.01, 0.85], "Al110": [1.5, -2.08, -0.1], "O205": [1.97, -0.99, 1.45], "O152": [0.15, 2.77, -0.61], "O193": [-2.73, -1.01, -0.62], "O117": [2.67, -0.99, -0.99], "O171": [-1.72, -0.58, 2.46], "O156": [1.15, 0.49, -2.83], "Al94": [-1.93, -2.48, 0.16], "Al98": [-2.27, -0.41, -2.19], "Al63": [0.42, 2.02, -2.47]}}, "change of HSE06's formation energy in a cell of twice the area, eV": -0.01, "higher_forms_without_the_electronic_search": {"HSE06": [{"eV_higher": 0.05, "net_spin_moment_mu_B": 0, "new_bonds_angstrom": {"O174–H221": 0.99}, "broken_bonds_angstrom": {"Al100–O142": 2.76}}], "r²SCAN": [{"eV_higher": 0.04, "net_spin_moment_mu_B": 0, "new_bonds_angstrom": {"O174–H221": 0.99}, "broken_bonds_angstrom": {"Al100–O142": 2.76}}, {"eV_higher": 0.5, "net_spin_moment_mu_B": 0, "new_bonds_angstrom": {"Al88–O153": 2.0, "Al98–O114": 2.13, "O193–H221": 0.97}}, {"eV_higher": 0.63, "net_spin_moment_mu_B": 0, "new_bonds_angstrom": {"Al77–O186": 2.08, "Al88–O153": 1.94, "O171–H221": 0.98}}, {"eV_higher": 0.66, "net_spin_moment_mu_B": 0, "new_bonds_angstrom": {"Al88–O153": 1.82, "O135–H221": 1.01}, "broken_bonds_angstrom": {"Al88–O135": 2.72}}, {"eV_higher": 0.72, "net_spin_moment_mu_B": 0, "new_bonds_angstrom": {"Al88–O153": 1.83, "Al98–O114": 2.13, "O171–H221": 1.01}, "broken_bonds_angstrom": {"Al74–O200": 2.94, "Al88–O135": 2.64, "Al103–O171": 2.33}}]}}, {"charge": "−1", "formation_energy_eV": {"HSE06": 2.31, "HISS": 2.58, "r²SCAN": 2.11}, "in_HSE06": {"net_spin_moment_mu_B": 0, "atoms": [{"atom": "H221", "bonds_angstrom": {"Al88": 1.677, "Al74": 1.7}, "bond_angles_degrees": [140.3], "iao_charge": -0.28}, {"atom": "Al74", "bonds_angstrom": {"H221": 1.7, "O197": 1.807, "O176": 1.82, "O167": 1.847, "O152": 1.901}, "iao_charge": 1.27, "iao_charge_in_the_clean_stack": 1.32}, {"atom": "O200", "bonds_angstrom": {"Al66": 1.714, "Al88": 1.834, "Al52": 1.983}, "bond_angles_degrees": [106.0, 113.6, 138.4], "iao_charge": -0.91, "iao_charge_in_the_clean_stack": -0.88}, {"atom": "Al88", "bonds_angstrom": {"H221": 1.677, "O165": 1.83, "O200": 1.834, "O171": 1.846, "O153": 1.977}, "iao_charge": 1.24, "iao_charge_in_the_clean_stack": 1.32}, {"atom": "O135", "bonds_angstrom": {"Al95": 1.796, "Al57": 1.804, "Al102": 1.847}, "bond_angles_degrees": [102.6, 105.2, 108.6], "iao_charge": -0.9, "iao_charge_in_the_clean_stack": -0.86}], "new_bonds_angstrom": {"Al52–O200": 1.98, "Al74–H221": 1.7, "Al88–O153": 1.98, "Al88–H221": 1.68, "Al100–O211": 2.16}, "broken_bonds_angstrom": {"Al74–O200": 3.76, "Al88–O135": 2.66}, "largest_move_of_a_host_atom_angstrom": {"within 5 Å": 1.65, "beyond": 0.31}, "included_correction_for_periodic_images_eV": 0.13, "near_atoms_angstrom": {"O197": [-0.03, 0.72, 0.91], "O174": [-0.25, -1.79, 0.35], "Al74": [-1.28, 1.51, -0.13], "Al103": [0.11, -0.84, 1.96], "O176": [-1.16, 0.83, -1.81], "Al59": [1.27, 1.92, 0.88], "Al110": [1.46, -2.05, -0.13], "O205": [2.07, -0.95, 1.33], "O152": [0.13, 2.68, -0.66], "O193": [-2.77, -1.08, -0.68], "O117": [2.67, -1.08, -1.08], "H221": [-2.02, 1.91, 1.35], "O171": [-1.71, -0.39, 2.54], "Al94": [-1.9, -2.51, 0.13], "Al63": [0.45, 1.96, -2.46], "Al98": [-2.26, -0.51, -2.24], "O156": [1.24, 0.49, -2.95], "O167": [-2.89, 2.17, -0.73], "Al88": [-2.12, 1.37, 2.93], "O135": [-3.98, 0.4, 1.29], "Al95": [-4.38, -0.99, 0.23], "Al102": [-4.4, 1.9, 0.29], "O200": [-1.71, 3.12, 3.24], "O153": [-1.04, 1.29, 4.58], "Al66": [-2.39, 4.2, 2.1], "O165": [-3.84, 1.51, 3.56], "Al57": [-5.18, 0.47, 2.63], "Al52": [-0.94, 3.19, 5.07]}}, "change of HSE06's formation energy in a cell of twice the area, eV": 0.11, "higher_forms_without_the_electronic_search": {"r²SCAN": [{"eV_higher": 0.28, "net_spin_moment_mu_B": 0, "new_bonds_angstrom": {"Al52–O200": 2.0, "Al74–O193": 2.11, "Al74–H221": 1.75, "Al88–O153": 1.98, "Al88–H221": 1.66, "Al98–O114": 2.09}, "broken_bonds_angstrom": {"Al74–O152": 2.7, "Al74–O200": 3.99, "Al88–O135": 2.63}}, {"eV_higher": 0.63, "net_spin_moment_mu_B": 0, "new_bonds_angstrom": {"Al60–O171": 1.86, "Al77–H221": 1.89, "Al94–H221": 1.83, "Al103–H221": 1.77, "O161–H217": 0.99}, "broken_bonds_angstrom": {"Al103–O171": 3.12, "O162–H217": 1.88}}, {"eV_higher": 1.3, "net_spin_moment_mu_B": 0, "new_bonds_angstrom": {"Al67–H221": 1.76, "Al71–O177": 2.26, "Al77–O186": 2.19, "Al77–H221": 1.68, "Al107–O207": 1.87}, "broken_bonds_angstrom": {"Al49–O164": 2.68, "Al95–O138": 2.5, "Al103–O207": 2.76, "Al107–O124": 2.45}}, {"eV_higher": 1.38, "net_spin_moment_mu_B": 0, "new_bonds_angstrom": {"Al77–H221": 1.62, "Al95–H221": 1.58, "Al100–O211": 1.81}, "broken_bonds_angstrom": {"Al95–O211": 2.78, "Al100–O169": 2.77}}]}}], "charges_tried_and_not_held": {"r²SCAN": {"0": "an electron lay in the stack's own empty states, wholly or in part"}}, "agreement_of_the_functionals": {"formation_energies_of_one_sign": "2 of 2"}, "run_times": ["r²SCAN relaxation in our DFT code, 26 runs (220 to 221 atoms): 133 to 722 s each on 16 vCPUs (AMD EPYC, Intel Xeon).", "search of the defect's forms with the learned potential PET-MAD, 2 runs (221 atoms): 268 to 378 s each on 16 vCPUs (AMD EPYC).", "r²SCAN single point with a search for lower states in our DFT code, 3 runs (220 to 221 atoms): 331 to 462 s each on 16 vCPUs (AMD EPYC, Intel Xeon).", "r²SCAN rough single points on the proposed forms in our DFT code, 5 runs (221 atoms): 90 to 125 s each on 16 vCPUs (AMD EPYC, Intel Xeon).", "relaxations with a learned potential, and not DFT, 4 runs (221 atoms): 8 to 18 s each on one shared H100.", "HSE06 relaxation in our DFT code, 2 runs (220 to 440 atoms): 34 to 50 s each on one H200.", "HSE06 single point with a search for lower states in our DFT code, 3 runs (220 to 221 atoms): 37 to 45 s each on one H200.", "HSE06 relaxation in our DFT code, 3 runs (221 atoms): 468 to 592 s each on 16 vCPUs (AMD EPYC).", "HISS single point with a search for lower states in our DFT code, 2 runs (221 atoms): 880 to 1,489 s each on 32 vCPUs (AMD EPYC, AMD EPYC 9755).", "HISS single point with a search for lower states in our DFT code (220 atoms): 72 s on one H100.", "TASK single point with a search for lower states in our DFT code, 3 runs (220 to 221 atoms): 304 to 607 s each on 16 vCPUs (AMD EPYC, AMD EPYC 9755, Intel Xeon 6975P-C).", "HSE06 relaxation in our DFT code, 2 runs (441 atoms): 1,115 to 1,232 s each on 60 vCPUs (AMD EPYC)."]}